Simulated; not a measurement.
{"formula": "Cs2B2S7", "space_group": "C2/c", "property": "spin–orbit splittings at the band edges", "method": {"name": "r²SCAN with spin–orbit coupling", "program": "dft", "known_error": "In our tests on 11 semiconductors with no atom heavier than tellurium, r²SCAN's split-off energies were typically 5% under the measured ones (in Carrier and Wei, arXiv:cond-mat/0403409), while its gaps are usually too narrow, and its spin splittings have had only one test against measurement (Sakano et al., arXiv:1205.3005)."}, "notes": ["The bands, and so the gap, were made self-consistent with spin–orbit coupling, with no atom moved.", "The crystal has an inversion, which with time reversal keeps every level twofold, so no band's spins are split.", "Coordinates of k are in the reciprocal axes of the conventional cell.", "The remaining notes are on the crystal's structure and ground state.", "The gap in r²SCAN+rVV10 is typically 20 to 30% too narrow, by our tests."], "structure": {"cell": {"a": 15.491, "b": 7.327, "c": 12.464, "beta": 125.09}, "sites": [["Cs", "8f", 0.1054, 0.2429, 0.0207], ["B", "8f", 0.1153, 0.2688, 0.3529], ["S", "4e", 0, 0.4358, 0.25], ["S", "8f", 0.0755, 0.0322, 0.2707], ["S", "8f", 0.1389, 0.2781, 0.5215], ["S", "8f", 0.2257, 0.3745, 0.3493]], "relaxed_in": "r²SCAN+rVV10", "starting_structure": "a guess, made by putting other elements into another crystal's structure, and relaxing or resizing it with learned potentials"}, "values": {"r²SCAN_gap_without_the_coupling_eV": 3.02, "r²SCAN_gap_with_the_coupling_eV": 3.02, "valence_top_at": "near k = (0.08, 0, 0.29)", "conduction_bottom_at": "near k = (1, 0.11, 0)", "valence_spin_splitting_meV": 0, "valence_spin_splitting_coefficient_α_eV_Å": 0, "conduction_spin_splitting_meV": 0, "conduction_spin_splitting_coefficient_α_eV_Å": 0}, "ground_state": {"method": "r²SCAN+rVV10", "program": "dft", "energy_above_hull_meV_per_atom": 10, "magnetic_order": "none"}, "notes_on_the_results": {"notes": ["Without the coupling, neither edge is a threefold level that lies clear of the other bands, so no split-off energy is given."]}, "run_times": {"this_property": ["r²SCAN single point (22 atoms, 24 k-points): 14 s on 4 vCPUs (Intel Xeon).", "r²SCAN single point (22 atoms, 72 k-points): 10 s on 16 vCPUs (AMD EPYC).", "r²SCAN single point with band energies, 3 runs (22 atoms, 24 k-points): from 8 s (bands at 17 k-points) to 24 s (bands at 53 k-points) on 16 vCPUs, summing to 43 s.", "r²SCAN+SOC single point with band energies (22 atoms, 24 k-points, with a search for the band edges over many further k-points): 20 s on 16 vCPUs (AMD EPYC).", "Together these used 20 vCPU-minutes."]}}